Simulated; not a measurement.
{"property": "core-level binding energies and their shifts (XPS)", "surface": "bare Ru(0001)", "species": "HNEt2 (diethylamine), adsorbed whole. Its N is bonded to 1 Ru of the surface.", "structure_from": "r²SCAN+rVV10 in our DFT code relaxed it, after a search with a learned potential. It's the lowest structure found in which the adsorbate stays whole, and its reactions, which may lead lower, weren't searched for. In that functional it lies at -1.65 eV from the clean slab and the free adsorbate.", "series": ["Core levels after adsorption of the secondary amines on bare Ru(0001), changing the alkyl groups", "Core levels after adsorption of HNEt2 on the close-packed faces of bare metals, changing the metal", "Core levels after adsorption of HNEt2 on the metals, nitrides and oxides that meet in selective deposition, changing the surface", "Core levels after adsorption of HNEt2 on Ru(0001), changing how the surface is ended"], "slab": "The slab was cut from the bulk crystal, with 4 atomic layers. The lowest 2 are held at the bulk's places. Here its cell has 64 Ru, 4 C, N and 11 H in all, on 1.01 nm², which makes 0.99 of the added species per nm².", "definition": "A binding energy is the energy that takes one electron out of that atom's core shell, with the other electrons relaxed and the nuclei held, as in the main line of an X-ray photoelectron spectrum (XPS). It counts from the Fermi level. For a shift from a gas, the clean face's work function is added. A shift is this line less the other, so that a positive one is a higher binding energy. Its initial-state part is the change in the depth of the shell's Kohn–Sham level without a hole, and its final-state part is the rest, which is negative where the hole is better screened. Satellites, multiplets and vibrations are left out.", "method": "Plane-wave PAW DFT in VASP 6.6.1, in r²SCAN, RPBE and PBEsol, all on that one structure, with a cutoff of 450 eV, real-space projectors, Gaussian smearing of 0.15 eV, a shifted 3×3 mesh, and the Coulomb kernel cut off across the vacuum. The PAW files are Ru, C, N_GW and H. Each energy is the difference of two self-consistent total energies, with and without the hole (ΔSCF). The hole is spherical and has no spin, and the rest of the core is frozen. The runs have no spin. The electron goes to the Fermi level. Our own classical correction, for a charge and its mirror image with the calculated dipole, takes out the repulsion of the hole's periodic images. Charges are Bader's, from critic2, and count the hole's own. They're only a rough guide to a shift, since a hole makes its atom's basin swell, and the border between two atoms of one element moves easily. So a species' gain of Bader electrons overstates what the hole draws from the slab, most of all where its atom is bonded to the surface. A bond here is a distance within about 0.4 Å of the sum of two covalent radii.", "scale": "The calculation gives only differences, so each functional is made to match one measured line of each element, which no shift depends on: N 1s at 405.52 eV in NH3 gas (as given by Jana and Herbert, 2023); C 1s at 290.84 eV in CH4 gas (as given by Wang and Chong, 2025); Ru 3d5/2 at 280 eV from the Fermi level in ruthenium (as given by the X-Ray Data Booklet).", "known_errors": "Our lab check was on faces of metals, clean and with atoms or small molecules. r²SCAN missed 19 measured shifts of the substrate's own top atoms by 0.07 eV on average, or 20% of their mean size (RPBE by 0.06 eV and PBEsol by 0.06 eV), and by 0.1 at most, and had the right sign in 15 of the 15 of 0.2 eV or more. It missed 34 binding energies by 0.20 eV on average, or 0.05% (RPBE by 0.26 eV and PBEsol by 0.27 eV), and by 0.7 at most. In a change of those from one species or surface to another it missed by 0.29 eV, or 23% of the changes' mean size. That met our own marks. It had no case like this one, with such a species on this sort of substrate, so these values' errors may be larger. On the molecules by which we chose the PAW files, r²SCAN's shifts differed on average from those of all-electron PySCF, whose whole core relaxes, by 0.04 eV for N (1%; 8 molecules; 0.02 eV in the final-state part alone), 0.05 eV for C (1%; 10 molecules; 0.03 eV in the final-state part alone) and 0.34 eV for Ru (5%; 3 molecules; 0.07 eV in the final-state part alone). In tests on Al, Cu or Ru, a line moved by 0.02 eV on average and 0.07 at most with the holes twice as far apart, at the same coverage (6 holes, in PBEsol); by 0.01 eV on average and 0.02 at most with a finer k-mesh (6 holes, in PBEsol); by 0.04 eV on average and 0.14 at most with a cutoff of 600 eV and exact projectors (6 holes, in r²SCAN). At the top of a tall species the holes' distance moved one by 0.11 eV. No thicker slab of a metal was tested. No shift of a surface species from a free molecule was checked against measurements, and such a one also has the error of the face's vacuum level. The lines are for this coverage, and include the field of the species in the other cells. In three PBEsol tests outside metals, a quarter of the coverage moved a line by 0.14 to 0.37 eV, or 14 to 27% of the species' change to the vacuum level. A line also depends on its structure: bonds 0.02 Å shorter moved one molecule's Hf 4f by 0.22 eV.", "substrate": {"about": "Its own lines are of a hole in a supercell of 96 atoms of the bulk crystal, at the slab's calculated lattice. The scales' crystals have lattices of their own, so even a pure metal's line can differ a little from the one that sets its scale.", "binding_energy_eV": {"Ru 3d5/2": {"r²SCAN": 279.99, "RPBE": 280.0, "PBEsol": 279.99}}, "clean_face's_work_function_eV": {"r²SCAN": 5.05, "RPBE": 4.87, "PBEsol": 5.17}, "work_function_with_the_species_in_r²SCAN_eV": 3.77}, "lines": [{"line": "N 1s", "atom": "N1", "which_is": "N in HNEt2, bonded to H and 2 C, and to Ru of the surface", "atoms_like_it_with_itself": 1, "bond_lengths_ang": {"H": [1.02], "C": [1.48, 1.49], "surface Ru": [2.24]}, "height_over_the_clean_face's_outermost_heavy_atom_ang": 2.3, "binding_energy_eV": {"r²SCAN": 399.61, "RPBE": 399.64, "PBEsol": 399.65}, "shifts": [{"from": "free HNEt2's N bonded to H and 2 C", "eV": {"r²SCAN": 0.22, "RPBE": 0.1, "PBEsol": 0.29}, "initial-state_part_in_r²SCAN_eV": 3.13, "final-state_part_in_r²SCAN_eV": -2.91}], "in_r²SCAN": {"bader_charge_without_and_with_the_hole_e": [-1.12, -1.2], "species'_gain_of_bader_electrons_with_the_hole": 0.47, "correction_for_the_hole's_images_already_included_eV": -0.03}}, {"line": "C 1s", "atom": "C2", "which_is": "C in HNEt2, bonded to 2 H, N and C", "atoms_like_it_with_itself": 2, "bond_lengths_ang": {"H": [1.09, 1.1], "N": [1.48], "C": [1.52]}, "height_over_the_clean_face's_outermost_heavy_atom_ang": 2.9, "binding_energy_eV": {"r²SCAN": 285.6, "RPBE": 285.57, "PBEsol": 285.5}, "shifts": [{"from": "free HNEt2's C bonded to 2 H, N and C", "eV": {"r²SCAN": -0.6, "RPBE": -0.75, "PBEsol": -0.62}, "initial-state_part_in_r²SCAN_eV": 1.89, "final-state_part_in_r²SCAN_eV": -2.49}], "in_r²SCAN": {"bader_charge_without_and_with_the_hole_e": [0.31, -0.77], "species'_gain_of_bader_electrons_with_the_hole": 0.42, "correction_for_the_hole's_images_already_included_eV": -0.06}}, {"line": "C 1s", "atom": "C3", "which_is": "C in HNEt2, bonded to 3 H and C", "atoms_like_it_with_itself": 2, "bond_lengths_ang": {"H": [1.09, 1.09, 1.1], "C": [1.51]}, "height_over_the_clean_face's_outermost_heavy_atom_ang": 3.2, "binding_energy_eV": {"r²SCAN": 284.72, "RPBE": 284.71, "PBEsol": 284.59}, "shifts": [{"from": "free HNEt2's C bonded to 3 H and C", "eV": {"r²SCAN": -0.78, "RPBE": -0.93, "PBEsol": -0.81}, "initial-state_part_in_r²SCAN_eV": 1.66, "final-state_part_in_r²SCAN_eV": -2.44}], "in_r²SCAN": {"bader_charge_without_and_with_the_hole_e": [-0.02, -1.11], "species'_gain_of_bader_electrons_with_the_hole": 0.38, "correction_for_the_hole's_images_already_included_eV": -0.07}}, {"line": "Ru 3d5/2", "atom": "Ru4", "which_is": "surface Ru bonded to 9 Ru, and to N of the species", "atoms_like_it_with_itself": 1, "bond_lengths_ang": {"Ru": "2.62 to 2.73", "species N": [2.24]}, "height_over_the_clean_face's_outermost_heavy_atom_ang": 0.1, "binding_energy_eV": {"r²SCAN": 279.82, "RPBE": 279.82, "PBEsol": 279.84}, "shifts": [{"from": "the substrate's own line", "eV": {"r²SCAN": -0.18, "RPBE": -0.18, "PBEsol": -0.15}, "initial-state_part_in_r²SCAN_eV": -0.15, "final-state_part_in_r²SCAN_eV": -0.03}], "in_r²SCAN": {"bader_charge_without_and_with_the_hole_e": [0.1, -0.18], "correction_for_the_hole's_images_already_included_eV": 0.0}}], "agreement_of_the_functionals": {"shifts_whose_sign_they_agree_on": 4, "shifts_whose_sign_they_disagree_on": 0, "their_mean_span": "0.13 eV, or 29% of the shifts' mean size"}, "clean_face's_top_atoms'_binding_energies_in_r²SCAN_eV": ["Ru bonded to 9 Ru, 0.0 Å deep: 279.65", "Ru bonded to 12 Ru, 2.0 Å deep: 280.16"], "structure": {"about": "In Å, with z along the outward normal. The atoms with lines are numbered, and the rest of the species and the slab's nearest atoms follow.", "cell_ang": [[10.788, 0.0, 0.0], [-5.394, 9.343, 0.0], [0.0, 0.0, 22.0]], "atoms": ["N1 0.00 0.00 0.00", "C2 0.26 -1.31 0.65", "C3 -2.33 0.14 0.93", "Ru4 -0.16 -0.07 -2.23", "C 0.72 -1.21 2.09", "C -1.00 0.83 0.73", "H 1.60 -0.56 2.18", "H -0.06 -0.83 2.75", "H 1.00 -2.20 2.45", "H 1.05 -1.79 0.05", "H -0.63 -1.93 0.54", "H 0.88 0.52 0.02", "H -1.13 1.75 0.13", "H -0.58 1.14 1.69", "H -3.07 0.86 1.27", "H -2.70 -0.30 -0.01", "H -2.27 -0.68 1.65", "Ru -2.88 -0.07 -2.30", "Ru 1.20 -2.42 -2.31", "Ru -1.51 2.29 -2.31", "Ru -1.50 0.71 -4.35", "Ru -0.16 -1.62 -4.35", "Ru 1.19 0.71 -4.35", "Ru 2.57 -0.05 -2.32", "Ru 1.21 2.30 -2.31", "Ru -1.52 -2.43 -2.31", "Ru -4.20 -2.40 -2.30"]}, "run_times": ["the ground state of a slab in VASP, in PBEsol and then RPBE and then r²SCAN (80 atoms): 2,088 s on 16 vCPUs (AMD EPYC).", "a core hole of a slab in VASP, in PBEsol and then RPBE and then r²SCAN, 4 runs (80 atoms): 1,526 to 2,707 s each on 16 vCPUs (AMD EPYC, Intel Xeon)."]}